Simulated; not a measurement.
{"formula": "CaHfIrO6", "space_group": "P-31c", "property": "electric field gradients and quadrupole couplings", "method": {"name": "r²SCAN", "program": "dft", "known_error": "These runs use the DFT code's usual PAW data, as the ground state did."}, "notes": ["The gradients are for atoms at rest. Vzz is the tensor's principal value of largest size. A coupling is the size of eQVzz/h, for the isotope's tabulated quadrupole moment Q (Stone, IAEA, INDC(NDS)-0833, 2021).", "Spin–orbit coupling is left out, which can move the gradients at and beside Hf and Ir. In our tests it moved some heavy elements' by next to nothing, and Bi's in Bi₂Se₃ by over half.", "The gradients are those of the magnetic state, whose order, uneven filling of the orbitals or slight distortion can give a site a gradient or an asymmetry that the structure's symmetry forbids. Where it makes a site's atoms differ, the largest is given. An NQR line leaves out the hyperfine field of that order, which would split it.", "The gradient at Ir depends on how its open d shell is filled, which spin–orbit coupling, left out here, can change. In our tests on four salts of Fe with nearly degenerate d orbitals, the splittings were mostly 1.6 to 3 times too large.", "The remaining notes are on the crystal's structure and ground state.", "With spin–orbit coupling a gap in r²SCAN is usually too narrow, so it needn't be nearer the real one than the gap without.", "The magnetic orders were compared without spin–orbit coupling, which is strong on Ir, and can change which is lowest.", "r²SCAN can choose the wrong magnetic order, or give one to a crystal that really has none."], "caution": "The crystal's structure or ground state is in some doubt; see the notes after the results.", "values": {"sites": {"Ca": {"Vzz_1e21_V_per_m2": -0.53, "asymmetry": 0.17, "isotope": "43Ca", "quadrupole_coupling_size_MHz": 0.522, "highest_NQR_line_MHz": 0.112}, "Hf": {"Vzz_1e21_V_per_m2": 13.9, "asymmetry": 0.03, "isotope": "177Hf", "quadrupole_coupling_size_MHz": 1133, "highest_NQR_line_MHz": 243}, "Ir": {"Vzz_1e21_V_per_m2": 0.61, "asymmetry": 0.31, "Vzz_axis": "at 52° to its shortest bond (to O)", "isotope": "191Ir", "quadrupole_coupling_size_MHz": 12.1, "highest_NQR_line_MHz": 6.15}, "O": {"Vzz_1e21_V_per_m2": 7.5, "asymmetry": 0.16, "isotope": "17O", "quadrupole_coupling_size_MHz": 4.64, "highest_NQR_line_MHz": 1.39}}}, "structure": {"cell": {"a": 5.295, "c": 9.89}, "sites": [["Ca", "2b", 0, 0, 0], ["Hf", "2c", "1/3", "2/3", 0.25], ["Ir", "2d", "2/3", "1/3", 0.25], ["O", "12i", 0.0209, 0.3739, 0.6412]], "relaxed_in": "r²SCAN", "starting_structure": "a calculated one from the Alexandria database"}, "ground_state": {"method": "r²SCAN", "program": "dft", "energy_above_hull_meV_per_atom": 69, "magnetic_order": "antiferromagnetic", "kind_of_order_is_decided_in_this_method": null}, "notes_on_the_results": {"notes": ["By Löwdin's projections in the DFT code, Ir's d orbitals hold 6.53 electrons, and dxy + dx²−y² − (dxz + dyz)/2 − dz² is −0.03, with z along the axis of Vzz. These counts move charge from anions to cations, so they compare only between sites with like neighbours, and to about 0.03 electron. A positive imbalance makes Vzz more positive, but uneven p orbitals, which aren't counted, often outweigh it.", "The gradient at Ir is less sure than the known error says.", "The remaining notes are on the crystal's structure and ground state.", "The magnetic order is undecided, since the states that were compared may fill their orbitals differently.", "The ground state's band edges weren't searched for again with spin–orbit coupling, so its gap with that may be too wide.", "Without a U, the gap in r²SCAN of a compound with moments on an open d shell can be several times too narrow.", "We don't give a verdict on whether the magnetic order is decided, which is in doubt."]}, "run_times": {"this_property": ["r²SCAN single point with electric field gradients (36 atoms, 90 k-points, spin-polarised): 2.2 min on 16 vCPUs (Intel Xeon).", "r²SCAN single point (36 atoms, 90 k-points, spin-polarised): 61 s on 16 vCPUs (AMD EPYC).", "Together these used 51 vCPU-minutes."]}}